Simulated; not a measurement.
{"formula": "Co2Ni5Rh4", "space_group": "C2/m", "property": "relaxed structure and formation energy", "method": {"name": "r²SCAN", "program": "dft", "known_error": "On magnetic metals in our tests, it missed measured formation enthalpies by 0.08 eV per atom and volumes by 2% on average. Its competing phases and elements may have used any of our builds. Put on one zero, their energies agreed within 0.13 meV per atom in nine of ten, but about one magnetic run in fifty ended in another state."}, "notes": ["A learned potential took the relaxation's first steps, and DFT finished it. No distortion of lower symmetry was looked for, except any that an order of spins or orbitals brings, so the crystal may be unstable against one.", "The hull is built from a list of measured and predicted phases of these elements, in the same method. Most of those were relaxed by a learned potential and then loosely by DFT, which in a few left the potential's cell as it was.", "In our tests the cohesive energies of 22 transition metals missed by 0.4 eV per atom on average, and a compound carries its elements' errors in proportion.", "The states at the Fermi level are averaged over about 0.1 eV.", "A label such as Ni1 counts that element's sites, in the structure's order.", "The formation energy is relative to ferromagnetic fcc Co (lower in r²SCAN than its usual form), ferromagnetic fcc Ni and fcc Rh.", "Our list of phases has no other structure of this formula, so none was compared.", "r²SCAN puts the magnetic metals Cr, Fe and Co too low in energy beside many of their compounds, so one that has been made can seem unstable, most of all where that element is among its competing phases. In our tests, the formation energies of CoSb, Co₂P, Zr₂Co, HfCo₂, FeGe, FeSi and Cr₃Si lay about 0.1 to 0.2 eV per atom above measured ones, but those of Pt's alloys with Cr or Fe (CrPt₃, FePt, FePt₃ and Fe₃Pt) lay about as far below.", "The calculation leaves out spin–orbit coupling, which is strong on Rh, and can change or remove the moments, and with them the order and any gap.", "r²SCAN can give a metal moments that are too large, or that the real one lacks, and can choose the wrong order."], "values": {"formation_energy_eV_per_atom": 0.027, "energy_above_hull_meV_per_atom": 38, "cohesive_energy_eV_per_atom": 4.93, "band_gap_eV": 0.0, "states_at_fermi_level_per_eV_per_atom": 0.84, "unenhanced_sommerfeld_coefficient_mJ_per_K2_per_mol_of_atoms": 1.98, "density_g_per_cm3": 10.35, "volume_Å3_per_atom": 12.0, "magnetic_order": "ferromagnetic", "kind_of_order_is_decided_in_this_method": true, "net_moment_μB_per_formula_unit": 11.65, "dimensions_of_bonding": 3, "is_polar": false, "nearest_neighbours_Å": {"Co–Ni": 2.48, "Co–Rh": 2.5, "Ni–Rh": 2.55}, "neighbours": {"Co": "5 Ni (2 at 2.48, 2 at 2.52 and 1 at 2.65 Å), 3 Rh (2 at 2.50 and 1 at 2.55 Å) and 4 Co (2 at 2.54 and 2 at 2.60 Å) [cuboctahedron]", "Ni1": "8 Rh (4 at 2.57 and 4 at 2.62 Å) and 4 Ni (2 at 2.59 and 2 at 2.60 Å) [cuboctahedron]", "Ni2": "2 Co at 2.52 Å, 6 Rh (2 at 2.55, 2 at 2.57 and 2 at 2.62 Å) and 4 Ni (1 at 2.55, 1 at 2.59 and 2 at 2.60 Å) [cuboctahedron]", "Ni3": "3 Co (2 at 2.48 and 1 at 2.65 Å), 5 Ni (2 at 2.49, 1 at 2.55 and 2 at 2.60 Å) and 4 Rh (2 at 2.58 and 2 at 2.61 Å) [cuboctahedron]", "Rh1": "3 Co (2 at 2.50 and 1 at 2.55 Å), 6 Ni (2 at 2.55, 2 at 2.61 and 2 at 2.62 Å) and 3 Rh (2 at 2.60 and 1 at 2.63 Å) [cuboctahedron]", "Rh2": "8 Ni (4 at 2.57, 2 at 2.58 and 2 at 2.62 Å) and 4 Rh (3 at 2.60 and 1 at 2.63 Å) [cuboctahedron]"}, "lowest_mixture_of_other_formulas": [{"formula": "Ni4Rh", "space_group": "I4/m", "share_of_atoms": 0.568, "formation_energy_eV_per_atom": -0.002, "structure_is_from": "Alexandria"}, {"formula": "Co7Rh6", "space_group": "R-3m", "share_of_atoms": 0.338, "formation_energy_eV_per_atom": -0.029, "structure_is_from": "our own calculations"}, {"formula": "Rh", "share_of_atoms": 0.094}], "energy_above_that_mixture_meV_per_atom": 38}, "structure": {"cell": {"a": 16.834, "b": 2.598, "c": 6.283, "beta": 106.08}, "sites": [["Co", "4i", 0.2731, 0, 0.1801], ["Ni", "2a", 0, 0, 0], ["Ni", "4i", 0.0936, 0, 0.734], ["Ni", "4i", 0.1847, 0, 0.4699], ["Rh", "4i", 0.3591, 0, 0.9044], ["Rh", "4i", 0.4529, 0, 0.6329]], "relaxed_in": "r²SCAN", "before_relaxation": {"source": "a calculated one from the Alexandria database", "space_group": "C2/m", "cell": {"a": 17.003, "b": 2.622, "c": 6.331, "beta": 105.54}, "sites": [["Co", "4i", 0.2731, 0, 0.1825], ["Ni", "2a", 0, 0, 0], ["Ni", "4i", 0.0941, 0, 0.7318], ["Ni", "4i", 0.1849, 0, 0.4661], ["Rh", "4i", 0.3597, 0, 0.9076], ["Rh", "4i", 0.4532, 0, 0.6342]]}}, "run_times": {"relaxation_and_ground_state": ["The learned potential PET-OMat, first guess at the structure, which DFT may not use (11 atoms): 9 s on 4 vCPUs (AMD EPYC).", "r²SCAN single point, 2 runs (11 atoms): 23 s (80 k-points, spin-polarised) and 30 s (405 k-points, light settings) on 4 vCPUs (Intel Xeon).", "r²SCAN single point, 54 runs (spin-polarised): from 15 s (11 atoms, 405 k-points, light settings) to 1.7 min (22 atoms, 400 k-points) on 16 vCPUs (Intel Xeon), summing to 33 min.", "r²SCAN relaxation, 5 runs (spin-polarised): from 48 s (11 atoms, 320 k-points, 5 steps) to 1.9 min (44 atoms, 80 k-points, 6 steps) on 16 vCPUs (Intel Xeon), summing to 6.7 min.", "r²SCAN single point (11 atoms, 405 k-points, spin-polarised, light settings): 5.5 min on 16 vCPUs (Intel Xeon).", "r²SCAN single point with band energies, 2 runs (11 atoms, 784 k-points, bands at 264 k-points, spin-polarised): 50 to 68 s each on 16 vCPUs (Intel Xeon).", "Together these used 13 vCPU-hours."]}}